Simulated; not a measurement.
{"formula": "Cu2SiS3", "space_group": "Cc", "property": "barrier to an ion's migration", "of": {"ion": "Cu", "charge": 1, "mechanism": "interstitial", "path": "the easiest"}, "method": {"name": "r²SCAN in a supercell, on paths from nudged elastic bands in the learned potential PET-MAD", "program": "The DFT code, with UPET 0.3.1 and ASE 3.30 for the paths", "known_error": "For insulators' own interstitials we have compared only four barriers with measurements, and plain r²SCAN was 0.2 to 0.4 eV too low for F in three fluorites, and 0.06 for Ag in AgBr."}, "notes": ["The barrier is the least energy, above the lowest form of one isolated interstitial, at which the hops that were found join into an endless path. The energy to make the interstitial, its binding to other defects, and zero-point motion are left out.", "The supercell has 60 atoms and repeats every 10.2 Å, with the crystal's lattice held. The interstitial is made by adding Cu⁺, against a uniform background charge, so no polaron goes with it.", "The potential's own figures, the hops' lengths and the size corrections come from structures that the learned potential PET-MAD relaxed and DFT didn't. The potential was trained on r²SCAN, and has no notion of charge.", "Each energy has its own size correction, for the strain between the defect and its periodic copies, which the potential finds in a cell of 300 atoms.", "The limiting hop is that of DFT's path, and needn't be the one that sets the potential's own barrier.", "An element's sites are numbered in the order in which the structure lists them.", "The search follows a limited number of forms and hops, and can miss a lower path.", "Fixed settings of the search for hops, unless a run says otherwise: BFGS relaxes the defect's forms to 0.015 eV/Å or for 150 steps, whichever comes first. Each hop is first relaxed halfway along, in up to 5 of the roomiest ways past the atoms in between. Only hops that may bear on a barrier, and a few more, get a band, by one of those ways. Another way gets one only if its middle lies below that band's top, so a lower way can be missed. A band starts with 5 to 9 images between its ends, and has springs of 1 eV/Å² and the improved tangent. FIRE moves it to 0.3 eV/Å or for 25 steps, and then, with its top image climbing and looser limits for the others, to 0.04 eV/Å or for 80 steps. A band that passes a resting place is split there. A top image that hasn't settled is then moved on its own, by BFGS. A hop is given up if its ends relax to other places, if over 0.12 eV/Å is left on its top image, or if an atom jumps over 2.2 Å between images. In a larger cell BFGS relaxes each form and saddle to 0.01 eV/Å or for 110 steps, with a saddle kept from moving along its unstable mode, or along its band if none is found. It counts as lost there if its fastest atom's distance to one of its 4 nearest neighbours changes by over 0.3 Å. Any band still running 120 minutes into the search is stopped, and so is any relaxation at 180 minutes.", "Fixed settings of the denser bands in PET-MAD: up to 12 hops that still have no saddle, and may decide the easiest path or the barrier that was asked for, get such bands from two starts, and keep the lower. Those have 7 to 35 images between their ends, whatever number the run has set, and springs of 5 eV/Å². FIRE moves them whole for up to 250 steps, and only then do their top images climb, by BFGS. They are given up 220 minutes into the search, and in this potential the search's other two limits on time are 180 minutes longer than usual.", "Fixed settings of DFT's correction of a hop: it takes up to 10 quasi-Newton steps, which start from the potential's force constants and move no atom over 0.2 Å. They end once the next is predicted to change the energy by under 0.02 eV, or 0.06 after the last that is allowed, and that change is added. A saddle whose first forces reach 0.15 eV/Å (rms) is also tested by a step off it, if any step is left.", "The remaining notes are on the crystal's structure and ground state.", "r²SCAN puts Cu's and Ag's filled d levels too high, so such a compound's gap is typically 0.6 to 1.1 eV too narrow, and can close."], "caution": "Some of these results are doubtful; see the notes after them.", "structure": {"cell": {"a": 6.308, "b": 11.103, "c": 6.288, "beta": 108.32}, "sites": [["Cu", "4a", 0, 0.0875, 0], ["Cu", "4a", 0, 0.2549, 0.4969], ["Si", "4a", 0.0215, 0.4152, 0.0197], ["S", "4a", 0.3716, 0.4158, 0.1168], ["S", "4a", 0.3821, 0.2387, 0.6171], ["S", "4a", 0.387, 0.0758, 0.1442]], "relaxed_in": "r²SCAN", "starting_structure": "a calculated one from the Materials Project"}, "values": {"barrier_eV": 0.17, "path_crosses_the_crystal": "along [101]", "hops_calculated_in_DFT": [{"between": "form A and form C", "atoms_move_by_Å": [1.96, 1.27], "saddle_above_the_lowest_form_eV": 0.13}, {"between": "form C and form C", "atoms_move_by_Å": [2.65, 2.51], "saddle_above_the_lowest_form_eV": 0.17}, {"between": "form B and form C", "atoms_move_by_Å": [2.1, 1.33], "saddle_above_the_lowest_form_eV": 0.2}, {"between": "form B and form C", "atoms_move_in_step": false, "atoms_move_by_Å": [2.51, 2.5, 1.44], "saddle_above_the_lowest_form_eV": 0.2}, {"between": "form A and form C", "atoms_move_by_Å": [2.16, 1.43], "saddle_above_the_lowest_form_eV": 0.22}], "energy_above_the_lowest_form_eV": {"form A": 0.0, "form B": 0.02, "form C": 0.05, "form D": 0.11}, "neighbours_of_the_ion_that_moves_farthest": {"at_the_limiting_saddle": "3 S at 2.26 to 2.40 Å and 1 Si at 3.01 Å", "nearest_other_atom_there": "Cu at 2.40 Å", "nearest_S_there_had_they_not_moved": "2.21 to 2.27 Å"}, "size_correction_in_the_barrier_eV": -0.03, "by_the_learned_potential_alone": {"barrier_eV": 0.14, "energies_along_the_limiting_hop_without_size_correction_eV": [0.09, 0.13, 0.2, 0.18, 0.15, 0.2, 0.18, 0.16, 0.09], "limiting_hop_bows_by_Å": 1.2}}, "ground_state": {"method": "r²SCAN", "program": "dft", "energy_above_hull_meV_per_atom": 6, "magnetic_order": "none"}, "notes_on_the_results": {"notes": ["As the potential relaxes it, without DFT, the interstitial can rest in several forms. Form A is a pair of Cu atoms 2.38 Å apart, in place of one on a site of Cu2. Form B, which is 0.04 eV higher, is a pair of Cu atoms 2.40 Å apart, in place of one on a site of Cu2. Form C, which is 0.06 eV higher, is at (0.24, 0.26, 0.26), with 4 S at 2.27 to 2.47 Å, 2 Si at 2.57 to 2.85 Å and 4 Cu at 2.54 to 2.61 Å. Form D, which is 0.09 eV higher, is at (0.89, 0.09, 0.26), with 3 S at 2.21 to 2.32 Å, 1 more S at 3.09 Å, 2 Si at 3.13 to 3.28 Å, 3 Cu at 2.49 Å and 1 more Cu at 3.06 Å.", "The path passes a resting place that DFT didn't calculate, and that the potential, on a structure that it alone relaxed, puts within 0.15 eV of the lowest form. If DFT had it lower than that form, the barrier would be higher by the difference.", "In the potential, and before any correction for the cell's size, the limiting hop has a resting place on the way, 0.05 eV below the saddle.", "On the potential's interstitial and saddle, r²SCAN found forces of 0.09 eV/Å (rms). Relaxing them in r²SCAN moved atoms by up to 0.08 Å. That took 1 step for the interstitial and 1 step for the saddle.", "Of 40 candidate hops, the potential has a finished band for 33. The search dropped 3 of the 40 beforehand, for lying over about 5 eV halfway or for sliding to another resting place. With no correction for the cell's size, it has the limiting hop's top at 0.20 eV. The lowest hops that this calculation left to the potential are one from form B to form D, in which 2 atoms move together, by 1.44 and 1.30 Å, with its top at 0.19 eV; one from form A to form C, in which 3 atoms move, but not in step, by 2.56, 2.51 and 1.27 Å, at 0.20 eV; one from form B to form C, in which 2 atoms move together, by 2.04 and 1.44 Å, at 0.22 eV. Those with no finished band include one from form B to form C, in which 3 atoms move, by 2.65, 2.61 and 1.33 Å, whose roughly relaxed middle lies at 0.26 eV.", "By the potential alone, on structures that it relaxed and with its size corrections, joining hops into one network in the ac plane takes 0.02 eV more than its own easiest path.", "Joining hops into one network in all three directions takes 0.25 eV, by a calculation that rests partly on structures which only the potential relaxed.", "In the supercell the potential has 0.18 eV for the saddle that limits its own easiest path, and on the same structures, with no atom moved, a second potential, PET-OMat, has 0.25 eV."]}, "run_times": {"this_property": ["The learned potential PET-MAD, relaxations and nudged elastic bands for an interstitial's hops, then single points of the smaller cell in PET-OMat (61 atoms, at least 33 paths, minima and saddles relaxed again with 301 atoms): 33 min on 16 vCPUs (Intel Xeon).", "The learned potential PET-MAD, finite-difference Hessian to precondition DFT's steps, 9 runs (61 atoms): 33 to 58 s each on 4 vCPUs (AMD EPYC), summing to 7.3 min.", "r²SCAN single point, 14 runs (61 atoms, 1 k-point, charged cell): 18 to 30 s each on 4 vCPUs (AMD EPYC), summing to 5.5 min.", "r²SCAN single point, 4 runs (61 atoms, 1 k-point, charged cell): 19 to 20 s each on 4 vCPUs (AMD EPYC), summing to 78 s.", "Together these used 9.7 vCPU-hours."]}}